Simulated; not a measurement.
{"material": "amorphous Ge₁₄Ag₁₂Te₅₅Se₁₉", "family": "selector and phase-change alloys", "design": {"base": "Te", "second": "Ge", "second_percent": 14, "third": "Ag", "third_percent": 12, "fourth": "Se", "fourth_percent": 19}, "nominal_atomic_percent": {"Ag": 12.0, "Ge": 14.0, "Se": 19.0, "Te": 55.0}, "method": "The learned potential PET-MAD-S 1.6 cooled 6 melts of about 100 atoms (starting temperature 900 to 1000 K) at 6.8 to 7.9 K/ps, under 1 GPa and with its pressure corrected to DFT's, to 45% of their starting temperature, and then to 300 K in a few ps. r²SCAN+rVV10 then relaxed each glass's atoms and volume at 0 K. The melts were cooled under a load, which was chosen to bring six trial glasses near their measured densities. So fast a quench leaves more disorder than a real glass has, and the composition may really crystallise or unmix. VASP then calculated the cells in r²SCAN+rVV10 at one k-point, without spin. A cell counts as relaxed if no force is over 0.15 eV/Å. A learned potential proposes how the ions follow a strain or a field, and directions in which it slides are pinned. That can leave one cell's modulus a fifth too high. The moduli are Voigt's averages, an upper bound. Neighbours are counted within 0.4 Å of the sum of their covalent radii but not across four-membered rings, and their means are over the atoms. The mean bond length averages each kind of bond's median. The formation energy is from the elements' crystals and molecules, whose runs had their own cutoff and k-meshes, with no correction. The electrons' responses are plain r²SCAN's. The spectrum is of independent electrons on a finer mesh, with the empty bands raised by HSE06's shift. Tauc's line is fitted where α is 100,000 to 400,000 per cm. The index is at 1550 nm, from that spectrum alone. The index leaves out the defects' absorption, below the Tauc gap or under 0.25 eV in r²SCAN. A nearly gapless cell's index can be a fifth from the others'.", "check_against_measurements": {"summary": "Against measurements on chalcogenide films and glasses, this method's mean error, and its root-mean-square error in a change, were: density 3% low and 4% (32 cases, and 1 with no value); Young's modulus 14% low and 20% (32 cases); index 7% high and 11% (18 cases); dielectric constant κ 4% high and 24% (8 cases, and 2 with no value); Tauc gap 22% low and 29% (27 cases). Over amorphous materials of all sorts, they were 1% high and 2% for 50 bond lengths, and 1% high and 13% for 53 coordination numbers. Between like materials the Tauc gap did no better than predicting no change. There were too few cases to judge dielectric constant κ. No formation energy or thermal conductivity was compared.", "properties": {"density": {"bar": "met", "least_change_taken_as_resolved": "10%"}, "Young's modulus": {"bar": "missed, with an error in a change of 20%, against a bar of 13% and 44% for predicting no change", "least_change_taken_as_resolved": "22%"}, "refractive index": {"bar": "missed, with an error in a change of 11%, against a bar of 3.5% and 22% for predicting no change", "least_change_taken_as_resolved": "13%"}, "mean bond length": {"bar": "missed, with an error in a change of 2.7% among films, against a bar of 2% and 22% for predicting no change", "least_change_taken_as_resolved": "4%"}, "mean coordination number": {"bar": "missed, with an error in a change of 13% (15% among films), against a bar of 10% and 69% for predicting no change", "least_change_taken_as_resolved": "17%"}}, "failed": {"Tauc gap, between like materials": "an error in a change of 29%, against a bar of 9% and 24% for predicting no change"}}, "density_g_per_cm3": {"mean": 5.795, "standard_error": 0.025, "cells": 6}, "youngs_modulus_gpa": {"mean": 24.861, "standard_error": 0.741, "cells": 6}, "refractive_index": {"mean": 4.348, "standard_error": 0.174, "cells": 4}, "mean_coordination": {"mean": 3.063, "standard_error": 0.04, "cells": 6}, "mean_bond_length_angstrom": {"mean": 2.717, "standard_error": 0.01, "cells": 6}, "formation_energy_ev_per_atom": {"mean": 0.021, "standard_error": 0.002, "cells": 6}, "reuss_lower_bound_on_youngs_modulus_gpa": 22.825, "neighbours": {"Ag": {"Ag": {"number": 0.444, "median_distance_angstrom": 2.943}, "Ge": {"number": 0.042, "median_distance_angstrom": 2.606}, "Se": {"number": 0.819, "median_distance_angstrom": 2.708}, "Te": {"number": 3.111, "median_distance_angstrom": 2.837}}, "Ge": {"Ag": {"number": 0.036, "median_distance_angstrom": 2.606}, "Ge": {"number": 0.071, "median_distance_angstrom": 2.548}, "Se": {"number": 1.476, "median_distance_angstrom": 2.404}, "Te": {"number": 2.238, "median_distance_angstrom": 2.646}}, "Se": {"Ag": {"number": 0.518, "median_distance_angstrom": 2.708}, "Ge": {"number": 1.088, "median_distance_angstrom": 2.404}, "Se": {"number": 0.053, "median_distance_angstrom": 2.394}, "Te": {"number": 0.746, "median_distance_angstrom": 2.647}}, "Te": {"Ag": {"number": 0.679, "median_distance_angstrom": 2.837}, "Ge": {"number": 0.57, "median_distance_angstrom": 2.646}, "Se": {"number": 0.258, "median_distance_angstrom": 2.647}, "Te": {"number": 1.297, "median_distance_angstrom": 2.859}}}, "notes_on_the_results": {"remarks": ["Cell 1 gave no response to a field. Its gap in r²SCAN is under 0.25 eV, which is too narrow for a finite field.", "Cell 2 gave no response to a field. Its gap in r²SCAN is under 0.25 eV, which is too narrow for a finite field.", "Cell 3 gave no response to a field. Its gap in r²SCAN is under 0.25 eV, which is too narrow for a finite field.", "Cell 4 gave no response to a field. Its gap in r²SCAN is under 0.25 eV, which is too narrow for a finite field.", "HSE06's highest filled and lowest empty levels at Γ, which may be a defect's, lie 0.29, 0.37, 0.38, 0.37 eV apart in the cells. It puts the six levels on each side of the gap 0.28 eV further apart, on average, than r²SCAN does.", "No Tauc gap is given, since the fitted line ends below the cells' lowest transitions.", "The cells' own indices are 4.016, 4.532, 4.718, 4.181, and those cells' mean density is 5.817 g/cm³.", "These cells' mean spectrum absorbs at the index's wavelength (α is about 90,000 cm⁻¹), so that figure is the real part."]}, "run_times": ["melt and quench on the learned potential PET-MAD-S 1.6 (with VASP's single points, to correct its pressure), 6 runs (100 atoms): 5,778 to 9,433 s each on 4 vCPUs (AMD EPYC).", "r²SCAN+rVV10 relaxation in VASP, 6 runs (100 atoms): 686 to 1,480 s each on 16 vCPUs (AMD EPYC, Intel Xeon).", "a step, with no result, 4 runs: 103 to 127 s each on 16 vCPUs (AMD EPYC).", "r²SCAN+rVV10 elastic constants in VASP, 6 runs (100 atoms): 1,266 to 2,014 s each on 16 vCPUs (AMD EPYC).", "HSE06 levels in VASP, 4 runs (100 atoms): 300 to 313 s each on 16 vCPUs (AMD EPYC).", "r²SCAN optical spectrum in VASP, 4 runs (100 atoms): 755 to 1,022 s each on 16 vCPUs (AMD EPYC)."]}